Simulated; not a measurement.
{"formula": "Nb5Ga3", "space_group": "I4/mcm", "property": "optical response and colour of a metal", "method": {"name": "r²SCAN", "program": "dft", "known_error": "In our tests on 21 metals, its reflectance near 633 nm missed the measured one by 4 percentage points in the median, but by 19 to 28 in copper, TiN and AuAl₂, and in an earlier test by 38 in VN."}, "notes": ["The spectrum is that of independent particles, without local fields or spin–orbit coupling. The free electrons' damping isn't calculated, but taken as 0.1 eV. The transitions between bands are smeared by 0.1 eV, and their lifetimes, which would smooth peaks and dips, are left out.", "A reflectance is a flat surface's at normal incidence, and the colour is that of its mirror reflection in daylight. They and ε are means over polarisations. The film is free-standing and has that mean ε, and the sunlight is AM1.5G. The sphere is far smaller than the wavelength, and a value for a range is a mean over photon energy.", "The lowest plasmon is taken as the first energy at which ε₁ rises through zero with an ε₂ under 2, or under 5 if that zero is sharp. The strongest peak of energy loss can lie far higher. Over 8 eV ε₁ often grazes zero, so the plasmon can be many eV wide, and another zero could have counted. Its energy hasn't been tested against measurement."], "values": {"unscreened_plasma_energy_of_free_electrons_eV": 2.79, "least_unscreened_plasma_energy_over_polarisations_eV": 2.07, "polarisation_of_plasmon_and_onset": "along c", "lowest_plasmon_eV": 20.15, "interband_onset_eV": null, "reflectance_percent": {"450 nm": 55, "550 nm": 54, "633 nm": 53, "650 nm": 54}, "permittivity_at_633_nm": {"ε1": 5.9, "ε2": 23}, "interband_ε2": {"0.5 eV": 87, "0.75 eV": 39, "1 eV": 38, "1.25 eV": 31, "1.5 eV": 29, "2 eV": 23, "3 eV": 18, "5 eV": 9.0}, "colour_CIELAB": {"L*": 78, "a*": -1, "b*": -1, "C*": 1}, "sunlight_absorbed_by_an_opaque_piece_percent": 42, "daylight_through_a_10_nm_film_percent": 18, "width_of_hyperbolic_range_eV": 0.0, "absorption_of_a_small_sphere_in_water_um2_per_um3": {"400 to 700 nm": 11, "700 to 1350 nm": 4.4}, "mean_interband_ε2_from_800_to_2500_nm": 40}, "structure": {"cell": {"a": 10.318, "c": 5.053}, "sites": [["Nb", "4b", 0, 0.5, 0.25], ["Nb", "16k", 0.0759, 0.2207, 0], ["Ga", "4a", 0, 0, 0.25], ["Ga", "8h", 0.1652, 0.6652, 0]], "relaxed_in": "r²SCAN", "starting_structure": "a calculated one from the Materials Project"}, "ground_state": {"method": "r²SCAN", "program": "dft", "energy_above_hull_meV_per_atom": 10, "magnetic_order": "none"}, "notes_on_the_results": {"notes": ["The free electrons' plasma energy is 2.79 eV (2.1 across c and 3.9 along c). The plasmon is given for light polarised along c, where the crystal conducts best. That polarisation's ε₁ first rises through zero at 1.99 eV, but with an ε₂ of 19 that is too damped to count as a plasmon. The lowest zero that is sharp, or has little loss, is the plasmon at 20.15 eV.", "For light polarised along c, the ε₂ of the transitions between bands is already over 1 at 0.3 eV, the lowest energy that is looked at, so no onset is given. A clear window, in which it stays under 1 just above the plasmon, is looked for only where the plasmon lies under 5 eV.", "At 633 nm, by axis, ε is 9.1 + 25i across c and −0.49 + 19i along c.", "The absorption of a small sphere of it in water has no strong, clear peak between 0.5 and 5 eV, but rises to 59 μm² per μm³ by 5 eV. The sphere's plasmon needs ε₁ near −3.5 and a small ε₂.", "From 0.63 eV to 1.98 eV, ε₁ is negative for one polarisation and positive for another, and that is the widest of several such stretches. But to count as hyperbolic it has to be larger in size than ε₂ in both, and no such range is 0.05 eV wide. Within that stretch it comes nearest at 0.84 eV, where ε is 16 + 37i across c and −21 + 40i along c."]}, "run_times": {"this_property": ["r²SCAN single point with independent-particle optics (16 atoms, 320 k-points, 130 empty bands): 54 min on 16 vCPUs (AMD EPYC)."]}}